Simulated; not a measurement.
{"formula": "CaTi2O2(PO4)2", "space_group": "Fdd2", "property": "electronic permittivity and Born charges", "method": {"name": "HSE06 perturbation theory, with the ions held, on the structure from r²SCAN", "program": "dft", "known_error": "In our tests of HSE06 on 19 crystals without moments, the electronic permittivity was typically 2% from the measured one, and at worst 35% too low."}, "notes": ["The indices and the reflectance, at normal incidence, hold well below the gap and above the vibrations, and the polarisability is by Clausius and Mossotti's relation. A single permittivity is a mean over directions, and the single index and the reflectance follow from the mean electronic permittivity. The principal indices are listed lowest first, and the birefringence is their spread.", "Tensors have x along a and y in the plane of a and b, and a Born tensor is that of the atom at its site's listed position, with a row for each direction of the field. An element's sites are numbered in the structure's order.", "The structure's stability wasn't tested in HSE06.", "The remaining notes are on the crystal's structure and ground state.", "In a wide-gap oxide of Ti, V, Nb, Ta, Mo or W, the gap in r²SCAN is typically 0 to 15% below the measured edge of absorption, by our tests."], "structure": {"cell": {"a": 11.732, "b": 16.102, "c": 7.223}, "sites": [["Ca", "8a", 0, 0, 0], ["Ti", "16b", 0.1152, 0.1201, 0.6108], ["P", "16b", 0.0002, 0.2081, 0.9953], ["O", "16b", 0.0001, 0.4171, 0.9955], ["O", "16b", 0.0117, 0.15, 0.828], ["O", "16b", 0.0141, 0.3482, 0.6659], ["O", "16b", 0.1045, 0.2347, 0.4766], ["O", "16b", 0.1071, 0.2631, 0.0139]], "relaxed_in": "r²SCAN", "starting_structure": "a calculated one from the Materials Project"}, "values": {"electronic_permittivity": 3.57, "refractive_index": 1.89, "principal_refractive_indices": [1.792, 1.895, 1.976], "birefringence": 0.185, "reflectance_below_the_gap": 0.095, "electronic_polarisability_Å3_per_formula_unit": 18.8, "electronic_permittivity_tensor": [[3.91, 0, 0], [0, 3.21, 0], [0, 0, 3.59]], "born_charges_e": [{"site": "Ca", "mean": 2.59, "tensor": [[2.67, -0.03, 0], [-0.02, 2.47, 0], [0, 0, 2.62]]}, {"site": "Ti", "mean": 5.32, "tensor": [[6.56, 0.66, 1.58], [-0.6, 3.97, -0.02], [0.94, 0.64, 5.42]]}, {"site": "P", "mean": 3.97, "tensor": [[3.58, 0.2, -0.83], [-0.02, 4.26, 0.05], [-0.49, 0.04, 4.08]]}, {"site": "O1", "mean": -2.58, "tensor": [[-4.34, -0.21, 2.1], [-0.07, -1.17, 0.05], [2.08, 0.08, -2.23]]}, {"site": "O2", "mean": -2.04, "tensor": [[-1.43, 0.24, 0.74], [0.36, -1.87, -0.85], [0.74, -0.78, -2.82]]}, {"site": "O3", "mean": -2.05, "tensor": [[-1.68, -0.33, -0.95], [-0.35, -1.77, -0.71], [-0.83, -0.67, -2.71]]}, {"site": "O4", "mean": -1.93, "tensor": [[-1.92, 0.61, 0.06], [0.69, -2.39, 0.4], [0.07, 0.32, -1.49]]}, {"site": "O5", "mean": -1.98, "tensor": [[-2.1, -0.81, 0.11], [-0.75, -2.26, 0.43], [0, 0.39, -1.56]]}]}, "ground_state": {"method": "r²SCAN", "program": "dft", "energy_above_hull_meV_per_atom": 44, "magnetic_order": "none"}, "run_times": {"this_property": ["HSE06 single point (30 atoms, 12 k-points): 60 s on 16 vCPUs (AMD EPYC).", "HSE06 DFPT permittivity and Born charges with their ground state (30 atoms, 12 k-points, further k-points of its own for the field's response): 3.4 min on 16 vCPUs (Intel Xeon).", "Together these used 70 vCPU-minutes."]}}